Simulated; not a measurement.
{"formula": "Mg3CdO4", "space_group": "Pmmm", "property": "lattice thermal conductivity", "of": {"temperature_K": 300}, "method": {"name": "the phonons' Boltzmann equation with three-phonon, four-phonon and isotope scattering, and wave-like tunnelling between branches, on forces from r²SCAN", "program": "The DFT code, phono3py 4.13 and FourPhonon 1.3, with our own scripts for the force constants", "known_error": "In our test of r²SCAN near 300 K on 44 crystals that are bonded in three dimensions, it lay typically 13% above single crystals' measured values and 50% above polycrystals', and one in ten was off by a factor of 2."}, "notes": ["Mg and Cd are ordered here on sites with like surroundings, over which a real sample may mix them at random. The conductivity is the ordered model's. Scattering by disorder is left out, so the disordered alloy's may be several times lower, above all where it mixes unlike masses.", "The conductivity is a mean over directions, for the perfect lattice as it is at 0 K, whether or not that survives to this temperature.", "The force constants were fitted to the forces in 140 randomly displaced supercells, with Born charges found by perturbation theory with r²SCAN.", "The strongest bonds set the cubic forces' share, which says little of a loosely held atom.", "The carriers' medians are weighted by the heat that each mode carries, and that of the free path needn't be the product of the other two. These medians follow whichever modes still carry the heat, so more scattering can raise them.", "Branches are counted from the lowest at each wavevector.", "The phonons' mesh has 1,309 wavevectors, and a listed mode's share of the heat is that of all its equivalent wavevectors together. The modes nearest Γ also stand for the longer waves that the mesh misses, so their shares, and those of the lowest frequencies, depend on the mesh.", "Tunnelling between branches is in the conductivity, and is left out of the shares of the heat and of the medians.", "An element's sites are numbered in the order in which the structure lists them.", "Wavevectors q are in the reciprocal axes of the conventional cell.", "The remaining notes are on the crystal's structure and ground state.", "The gap in r²SCAN is typically 20 to 30% too narrow, by our tests."], "caution": "The crystal's structure or ground state is in some doubt; see the notes after the results.", "structure": {"cell": {"a": 3.06, "b": 4.381, "c": 6.207}, "sites": [["Mg", "1a", 0, 0, 0], ["Mg", "2t", 0.5, 0.5, 0.2396], ["Cd", "1c", 0, 0, 0.5], ["O", "1e", 0, 0.5, 0], ["O", "1g", 0, 0.5, 0.5], ["O", "2s", 0.5, 0, 0.2234]], "relaxed_in": "r²SCAN", "starting_structure": "a calculated one from the Open Quantum Materials Database"}, "values": {"conductivity_W_per_m_K": 8.4, "conductivity_by_axis_W_per_m_K": {"a": 11, "b": 7.7, "c": 6.1}, "isotopically_pure_conductivity_W_per_m_K": 8.5, "conductivity_in_100_nm_grains_W_per_m_K": 5.5, "conductivity_by_axis_within_one_100_nm_grain_W_per_m_K": {"a": 7.7, "b": 5.0, "c": 3.8}, "frequency_below_which_heat_is_carried_in_100_nm_grains_cm-1": {"50%": 135, "90%": 377}, "percent_of_heat_by_the_lowest_three_branches_in_100_nm_grains": 57, "lattice_thermal_diffusivity_mm2_per_s": 2.6, "isochoric_heat_capacity_MJ_per_m3_K": 3.17, "heat_carriers": {"median_free_path_nm": 24, "median_speed_km_per_s": 4.0, "median_lifetime_ps": 6.2, "percent_of_heat_capacity_that_carries_half_the_heat": 0.61}, "frequency_below_which_heat_is_carried_cm-1": {"50%": 86, "90%": 327}, "percent_of_heat_by_frequency_cm-1": {"0 to 50": 28, "50 to 100": 28, "100 to 150": 14, "150 to 200": 7, "200 to 250": 7, "250 to 300": 4, "300 to 350": 4, "350 to 400": 3, "400 to 450": 3, "over 450": 2}, "percent_of_heat_by_branch": {"1": 16, "2": 36, "3": 20, "4": 4, "5": 3, "6": 3, "7 to 24": 18}, "modes_that_carry_the_most_heat": [{"branch": 2, "at": "q = (1/17, 0, 0)", "equivalent_wavevectors": 2, "frequency_cm-1": 30, "speed_km_per_s": 4.6, "lifetime_ps": 200, "percent_of_heat": 6.9}, {"branch": 2, "at": "q = (0, 1/11, 0)", "equivalent_wavevectors": 2, "frequency_cm-1": 32, "speed_km_per_s": 4.4, "lifetime_ps": 140, "percent_of_heat": 4.6}, {"branch": 1, "at": "q = (0, 1/11, 0)", "equivalent_wavevectors": 2, "frequency_cm-1": 32, "speed_km_per_s": 4.5, "lifetime_ps": 100, "percent_of_heat": 3.6}, {"branch": 2, "at": "q = (0, 0, 1/7)", "equivalent_wavevectors": 2, "frequency_cm-1": 36, "speed_km_per_s": 4.6, "lifetime_ps": 82, "percent_of_heat": 3.5}, {"branch": 1, "at": "q = (1/17, 0, 1/7)", "equivalent_wavevectors": 4, "frequency_cm-1": 46, "speed_km_per_s": 4.3, "lifetime_ps": 54, "percent_of_heat": 3.2}, {"branch": 3, "at": "q = (0, 1/11, 1/7)", "equivalent_wavevectors": 4, "frequency_cm-1": 79, "speed_km_per_s": 7.2, "lifetime_ps": 18, "percent_of_heat": 3.0}, {"branch": 2, "at": "q = (1/17, 1/11, 1/7)", "equivalent_wavevectors": 8, "frequency_cm-1": 55, "speed_km_per_s": 4.1, "lifetime_ps": 28, "percent_of_heat": 2.5}, {"branch": 2, "at": "q = (1/17, 0, 1/7)", "equivalent_wavevectors": 4, "frequency_cm-1": 46, "speed_km_per_s": 4.3, "lifetime_ps": 41, "percent_of_heat": 2.4}], "heat_capacity_weighted_anharmonic_linewidth_percent_of_frequency": 2.7, "cubic_forces_at_classical_thermal_displacements_percent_of_harmonic": 14, "four_phonon_percent_of_heat_carrying_phonons_scattering": 11, "tunnelling_percent_of_conductivity": 6}, "ground_state": {"method": "r²SCAN", "program": "dft", "energy_above_hull_meV_per_atom": 83, "magnetic_order": "none"}, "notes_on_the_results": {"notes": ["The conductivity would be 17% higher without four-phonon scattering, and 2% lower in the relaxation-time approximation.", "Our own correction for the longest sound waves, which phono3py's mesh samples poorly, gives 14% of the conductivity.", "The grains' walls are taken to scatter every phonon. The conductivity in grains includes 0.48 W/(m K) of tunnelling, which was calculated again with the walls' scattering added to the modes' widths. The values by axis within one grain include tunnelling.", "Tunnelling isn't calculated again for the mean values without four-phonon scattering and with one isotope of each element, but is held at 0.48 W/(m K).", "By the fitted force constants, the lowest optical mode at Γ is 124 cm⁻¹, moving the atoms mostly along a, with 45% of its kinetic energy on O (40% on O2), 43% on Cd and 12% on Mg; and the lowest mode of the waves that double the cell, at q = (0, 0, 1/2), is 89 cm⁻¹, moving the atoms mostly along a, with 93% of its kinetic energy on Cd. A mode can be low because its atoms are heavy, so these shares needn't show which atom is held most loosely.", "A separate calculation of its harmonic spectrum, by frozen waves, found no imaginary mode at its own wavevectors.", "The remaining notes are on the crystal's structure and ground state.", "Another structure of this formula, one built by analogy with a form of Ca₃CdO₄, in space group Cmmm, lies 6 meV per atom below the crystal."]}, "run_times": {"this_property": ["Drawing of randomly displaced supercells: 1 s on 4 vCPUs (Intel Xeon).", "r²SCAN single point, 142 runs: from 4 s (24 atoms, 12 k-points) to 29 s (40 atoms, 12 k-points) on 4 vCPUs, summing to 26 min.", "r²SCAN single point, 2 runs (40 atoms, 24 k-points): 7 to 10 s each on 16 vCPUs (AMD EPYC).", "r²SCAN DFPT permittivity and Born charges with their ground state (8 atoms, 108 k-points, further k-points of its own for the field's response): 20 s on 4 vCPUs (AMD EPYC).", "phono3py and FourPhonon, phonon Boltzmann transport with three-phonon scattering and randomly sampled four-phonon processes, after a fit of force constants to given forces (8 atoms, 1,309 three-phonon q-points): 4.2 min on 16 vCPUs (AMD EPYC).", "Together these used 2.9 vCPU-hours."]}}